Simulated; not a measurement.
{"step": "Al(CH3)F2* → Al(CH3)F* + F*", "face": "NiAl(100)", "about": "Part of a network of reactions for the thermal atomic layer deposition of NiAl on itself. The slab was cut from the crystal at rev-vdW-DF2's lattice (a = 2.881 Å), and is 8.6 Å thick, with its lowest 57% of atoms held and Al outermost. In rev-vdW-DF2 its surface energy is 26% above that of the lowest face that was tried, (110), at chemical potentials midway between those of the film's equilibria with its two neighbouring solids. In rev-vdW-DF2's tests of this slab with Cl, CO and an adatom, a finer k-mesh than the energies' moved an energy of adsorption by up to 0.02 eV (1.4%), a wider cell (where the site was the same) by 0.007 eV (0.4%), and more held layers by 0.03 eV (1.9%), where the percentages are of those energies' mean size.", "method": "Plane-wave PAW DFT in our DFT code. rev-vdW-DF2 made the structures and vibrations, from starts that learned potentials proposed, and r²SCAN+rVV10, optB88-vdW and RPBE are single points on those structures. optB88-vdW is close kin to rev-vdW-DF2, so their agreement shows little, and RPBE has no dispersion, so it binds large fragments too weakly. A star marks what is adsorbed. Each fragment is alone in its cell on a clean face, where a film that grows is crowded and rough. Energies are electronic, with no zero-point energy unless they say so. The slab is Al48Ni36, with its lowest 48 atoms held, in a cell of 1.00 nm² by 27.5 Å, with a dipole correction. Its k-mesh is 2×2 shifted for structures and 3×3 shifted for energies, which are extrapolated from a Gaussian smearing of 0.2 eV. Each energy had a search for lower electronic states. rev-vdW-DF2's also tested for a magnet, and the other methods have spin only where it found one. Wavenumbers are with the slab held still, so by the reduced mass the stretch of a bond to one of its atoms is too low, by up to about half where that atom is much the lighter. Reactants and products are each at their lowest found, and apart, from runs that aren't among those timed here. Free molecules and solids were relaxed in rev-vdW-DF2 too, in cells and meshes of their own, and each method has one cutoff for them and the slab. Atoms count as bonded within 1.22 times the sum of their covalent radii plus 0.1 Å, and hollows of different stacking aren't told apart.", "search": "The learned potential PET-MAD began 18 scans and 40 guesses with the bonds half made, and refined the lowest, which it also tried at 24 other places. Another learned potential climbed from 32 copies of the lowest tops. DFT tried 2 of the lowest paths, and a lower one may exist. Moves between sites and conformers are taken to be faster than the step. One calculator jumped between all these structures, which is the likely cause of any warning on its trajectory's energy.", "known_errors": ["Against 15 barriers of small molecules on Ru, Rh, Ir and NiAl, derived from measurements (three are those of functionals that match molecular beams, one of them RPBE), the mean absolute error was 0.41 eV (46% of the mean size) in rev-vdW-DF2, 0.50 (55%) in r²SCAN+rVV10, 0.35 (39%) in optB88-vdW and 0.16 (18%) in RPBE. On average rev-vdW-DF2 put the 7 from the gas 0.56 eV (77%) too low, the 5 splittings on the surface 0.29 eV (31%) too low and the 3 recombinations 0.28 eV (22%) too high. In rev-vdW-DF2, 29 differences between them of over 0.2 eV (0.87 on average) were 58% off, and 86% had the right sign. So rev-vdW-DF2 missed our pass mark (0.2 eV and 25%, with differences under 50% off and 85% right in sign). RPBE met it. Trends between faces are barely tested. No measured case had a halogen, a precursor or a large ligand, or was on Mo or a silicide.", "In all 26 whole reactions that were checked against tabulated enthalpies (of metal halides, carbonyls and RuO₄), all four methods put the way from the gaseous precursor to the film too far uphill, by a mean 1.6 to 1.9 eV a molecule (47% to 57% of the mean size). Their spread doesn't show this error, and how it's shared among the steps is unknown.", "A random 162 steps were searched again on PET-MAD alone, about three times as hard and from another seed. In rev-vdW-DF2 its top was over 0.1 eV lower (about 14% of a typical barrier) in 24, and that much higher in 11. Only 10 of the lower ones were converged saddles that lead to the products, and those were at most 0.5 eV lower.", "As a test of the program alone, VASP made r²SCAN+rVV10 single points on the same structures for 1099 steps of smaller fragments without spin. Its barriers differed from our DFT code's by a mean 0.004 eV (0.6% of their mean size), and by at most 0.03."], "outcome": "The top is a saddle that was converged on DFT's forces, with a negative curvature along its mode. DFT relaxations from its two sides gave the structures before and after it. Those could stop at 0.05 eV/Å, so either may be a shelf and no true minimum.", "top_above_the_reactants_eV": {"rev-vdW-DF2": 0.42, "r²SCAN+rVV10": 0.56, "optB88-vdW": 0.4, "RPBE": 0.32, "range": "0.24 eV, 56% of their mean size (0.16 eV without RPBE)"}, "top_above_the_free_molecule_eV": {"rev-vdW-DF2": -2.09, "r²SCAN+rVV10": -2.33, "optB88-vdW": -2.19, "RPBE": -1.51, "range": "0.82 eV, 40% of their mean size (0.24 eV without RPBE)", "signs": "agree"}, "reaction_energy_eV": {"rev-vdW-DF2": 0.12, "r²SCAN+rVV10": 0.2, "optB88-vdW": 0.12, "RPBE": -0.03, "range": "0.23 eV, 196% of their mean size (0.08 eV without RPBE)", "signs": "too near zero to tell"}, "rates": {"about": "By transition-state theory, at kT/h over the highest in free energy of the top and the two sides, with no tunnelling, diffusion or count of equivalent paths. Where two fragments meet, a constant is per site, and is to be multiplied by both coverages. The adsorbate's atoms vibrate harmonically on a rigid slab, with imaginary modes and those under 50 cm⁻¹ raised to that, which understates the entropy of what is loosely bound.", "°C": [200, 300, 400], "forward": {"rev-vdW-DF2_zero_point_change_to_the_top_eV": -0.02, "rev-vdW-DF2_prefactor_over_the_top_at_300_°C_per_s": "9.3e+12", "log10_rate_constant_per_s": {"rev-vdW-DF2": [8.7, 9.4, 10.0], "r²SCAN+rVV10": [7.2, 8.2, 8.9], "optB88-vdW": [8.9, 9.7, 10.2], "RPBE": [9.7, 10.3, 10.7], "range": [2.5, 2.1, 1.8], "range_without_RPBE": [1.7, 1.5, 1.3]}}, "backward": {"rev-vdW-DF2_zero_point_change_to_the_top_eV": 0.0, "rev-vdW-DF2_prefactor_over_the_top_at_300_°C_per_s": "2.0e+12", "log10_rate_constant_per_s": {"rev-vdW-DF2": [9.1, 9.7, 10.1], "r²SCAN+rVV10": [8.4, 9.1, 9.6], "optB88-vdW": [9.3, 9.8, 10.2], "RPBE": [8.6, 9.2, 9.7], "range": [0.9, 0.7, 0.6], "range_without_RPBE": [0.9, 0.7, 0.6]}}, "from_the_gas": {"about": "Of an ideal gas that is trapped at every collision, and then either leaves or takes this step, on 15 sites a nm².", "collisions_per_site_and_s_at_10_Pa": [9000.0, 8200.0, 7600.0], "log10_chance_per_collision": {"rev-vdW-DF2": [0.0, 0.0, 0.0], "r²SCAN+rVV10": [0.0, 0.0, 0.0], "optB88-vdW": [0.0, 0.0, 0.0], "RPBE": [0.0, 0.0, 0.0], "range": [0.0, 0.0, 0.0], "range_without_RPBE": [0.0, 0.0, 0.0]}}}, "in_rev-vdW-DF2": {"apart": {"Al(CH3)F2*": "Al to 4 Al; F to 1 Al (×2)", "Al(CH3)F*": "Al to 4 Al; F to 1 Al", "F*": "F to 1 Al"}, "along_the_path": {"before": {"eV_against_the_top_on_the_structures_mesh": -0.39, "parting_Al1–F6_Å": 1.89, "bonded": "Al to 3 Al; F to 1 Al (×2)"}, "top": {"eV_against_the_top_on_the_structures_mesh": 0.0, "parting_Al1–F6_Å": 3.1, "bonded": "Al to 2 Al; F to 1 Al (×2)"}, "after": {"eV_against_the_top_on_the_structures_mesh": -0.21, "parting_Al1–F6_Å": 4.53, "bonded": "Al to 4 Al; F to 1 Al (×2)"}}, "at_the_top": {"bonds_to_the_slab_Å": {"Al1–Al(s)": [2.51, 3.09], "F6–Al(s)": [1.71], "F7–Al(s)": [1.86]}, "own_bonds_Å": {"Al1–C2": 1.95, "C2–H3": 1.1, "C2–H4": 1.1, "C2–H5": 1.1, "Al1–F7": 1.86}, "bader_charge_e": -1.56, "bader_charges_e": {"Al1": 1.03, "C2": -0.74, "H3": 0.01, "H4": 0.01, "H5": 0.02, "F6": -0.92, "F7": -0.98}, "work_function_eV": {"clean": 4.22, "with_it": 4.23}, "largest_move_of_a_slab_atom_Å": 0.15, "wavenumbers_cm-1": "61i 27 74 83 104 114 143 147 221 366 419 525 622 645 662 1174 1395 1398 2935 3012 3025", "structure_Å": "Al1 0.00 0.00 2.32; C2 -0.01 -0.14 4.27; H3 -0.98 0.17 4.69; H4 0.20 -1.16 4.60; H5 0.77 0.52 4.69; F6 2.23 2.11 1.84; F7 -1.37 1.18 1.86; Al(s) -1.54 1.36 0.02; Al(s) 0.87 -0.33 0.00; Al(s) 2.38 2.13 0.14"}}, "notes": ["No barrier was sought between the gas and its adsorbed state."], "run_times": ["a search for a fragment's poses with the learned potential PET-MAD (91 atoms): 478 s on 16 vCPUs (AMD EPYC).", "a search for a step's saddles with the learned potential PET-MAD (91 atoms): 1,497 s on 16 vCPUs (Intel Xeon).", "rev-vdW-DF2 search for a saddle and its ends in our DFT code, with the learned potential PET-MAD choosing the steps (91 atoms): 2,470 s on 16 vCPUs (Intel Xeon).", "rev-vdW-DF2 relaxation of a slab in our DFT code (84 atoms): 53 s on 16 vCPUs (Intel Xeon).", "rev-vdW-DF2 single point on a slab in our DFT code, with a search for lower electronic states, 3 runs (84 to 91 atoms): 37 to 896 s each on 16 vCPUs (AMD EPYC, Intel Xeon).", "r²SCAN+rVV10 single point on a slab in our DFT code, with a search for lower electronic states, 2 runs (84 to 91 atoms): 116 to 130 s each on 16 vCPUs (AMD EPYC).", "optB88-vdW single point on a slab in our DFT code, with a search for lower electronic states, 2 runs (84 to 91 atoms): 51 to 73 s each on 16 vCPUs (AMD EPYC, Intel Xeon).", "RPBE single point on a slab in our DFT code, with a search for lower electronic states, 2 runs (84 to 91 atoms): 40 to 44 s each on 16 vCPUs (AMD EPYC, Intel Xeon).", "searches for saddles and their ends with a learned potential, and not DFT (91 atoms): 16 s on one shared H100.", "rev-vdW-DF2 force constants of an adsorbate by finite differences in our DFT code, 2 runs (91 atoms): 342 to 346 s each on 16 vCPUs (AMD EPYC, Intel Xeon)."]}